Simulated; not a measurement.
{"formula": "Ag8ZnAl4", "space_group": "C2/m", "property": "Bader charges", "method": {"name": "r²SCAN, with Bader's analysis of the density", "program": "our DFT code", "known_error": "In our tests on over 100 crystals, our DFT code's and VASP's mean charges of an element differed by 0.01 e in the median, and by about 0.3 e at most, in perchlorates, where our DFT code's match a calculation with all the electrons."}, "notes": ["Sites are numbered by element in the order of the structure's list, and are given only where an element's atoms differ by 0.05 e or more.", "A Bader charge is not an oxidation state: in a salt it's usually smaller, and in an alloy it also counts how the atoms share the space.", "Our own script averages the atoms' charges, and gives any maximum of the density on a bond between two like atoms of a non-metal or metalloid to those atoms.", "Electrons between the atoms, as in an electride, count as an atom's unless the density has a maximum there."], "structure": {"cell": {"a": 9.034, "b": 3.993, "c": 11.753, "beta": 93.45}, "sites": [["Ag", "4i", 0.0659, 0, 0.7742], ["Ag", "4i", 0.2411, 0, 0.3119], ["Ag", "4i", 0.3113, 0, 0.0738], ["Ag", "4i", 0.4502, 0, 0.6109], ["Zn", "2a", 0, 0, 0], ["Al", "4i", 0.1497, 0, 0.542], ["Al", "4i", 0.3794, 0, 0.8445]], "relaxed_in": "r²SCAN", "starting_structure": "a calculated one from the Alexandria database"}, "values": {"mean_charges_e": {"Ag": -0.5, "Zn": 0.1, "Al": 0.97}, "charges_of_unlike_sites_e": {"Ag1": -0.44, "Ag2": -0.47, "Ag3": -0.46, "Ag4": -0.61, "Al1": 0.91, "Al2": 1.02}, "mean_basin_volumes_Å3": {"Ag": 18.7, "Zn": 14.4, "Al": 11.8}}, "ground_state": {"method": "r²SCAN", "program": "our DFT code", "energy_above_hull_meV_per_atom": 29, "magnetic_order": "none"}, "run_times": {"this_property": ["Our DFT code, r²SCAN single point with Bader charges (13 atoms, 432 k-points): 19 s on 16 vCPUs (AMD EPYC)."]}}